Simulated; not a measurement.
{"formula": "Ca3Ag4Si4", "space_group": "Immm", "property": "relaxed structure and formation energy", "method": {"name": "r²SCAN", "program": "dft", "known_error": "On alloys and other crystals with few anions or none in our tests, it missed measured formation enthalpies by 0.05 eV per atom and volumes by 1.5% on average. Its competing phases and elements may have used any of our builds. Put on one zero, their energies agreed within 0.13 meV per atom in nine of ten, but about one magnetic run in fifty ended in another state."}, "notes": ["A learned potential took the relaxation's first steps, and DFT finished it. No distortion of lower symmetry was looked for, except any that an order of spins or orbitals brings, so the crystal may be unstable against one.", "The hull is built from a list of measured and predicted phases of these elements, in the same method. Most of those were relaxed by a learned potential and then loosely by DFT, which in a few left the potential's cell as it was.", "In our tests the cohesive energies of 22 transition metals missed by 0.4 eV per atom on average, and a compound carries its elements' errors in proportion.", "The states at the Fermi level are averaged over about 0.1 eV.", "A label such as Ca1 counts that element's sites, in the structure's order.", "The formation energy is relative to fcc Ca, fcc Ag and diamond Si.", "Our list of phases has no other structure of this formula, so none was compared."], "structure": {"cell": {"a": 4.177, "b": 4.283, "c": 25.657}, "sites": [["Ca", "2a", 0, 0, 0], ["Ca", "4j", 0.5, 0, 0.3519], ["Ag", "4i", 0, 0, 0.2514], ["Ag", "4j", 0.5, 0, 0.0949], ["Si", "4i", 0, 0, 0.4552], ["Si", "4j", 0.5, 0, 0.1914]], "relaxed_in": "r²SCAN", "before_relaxation": {"source": "a calculated one from the Alexandria database", "space_group": "Immm", "cell": {"a": 4.192, "b": 4.319, "c": 25.767}, "sites": [["Ca", "2a", 0, 0, 0], ["Ca", "4j", 0.5, 0, 0.3521], ["Ag", "4i", 0, 0, 0.2517], ["Ag", "4j", 0.5, 0, 0.0945], ["Si", "4i", 0, 0, 0.4552], ["Si", "4j", 0.5, 0, 0.1912]]}}, "values": {"formation_energy_eV_per_atom": -0.326, "energy_above_hull_meV_per_atom": 79, "cohesive_energy_eV_per_atom": 3.64, "band_gap_eV": 0.0, "states_at_fermi_level_per_eV_per_atom": 0.42, "unenhanced_sommerfeld_coefficient_mJ_per_K2_per_mol_of_atoms": 0.98, "density_g_per_cm3": 4.8, "volume_Å3_per_atom": 20.86, "magnetic_order": "none", "dimensions_of_bonding": 3, "is_polar": false, "nearest_neighbours_Å": {"Si–Si": 2.3, "Ag–Si": 2.48, "Ca–Si": 3.19}, "neighbours": {"Ca1": "8 Si at 3.20 Å and 4 Ag at 3.21 Å", "Ca2": "6 Si (4 at 3.19 and 2 at 3.37 Å) and 8 Ag (4 at 3.29, 2 at 3.32 and 2 at 3.41 Å)", "Ag1": "4 Si at 2.59 Å, 4 Ag at 2.99 Å and 4 Ca (2 at 3.32 and 2 at 3.41 Å)", "Ag2": "3 Si (1 at 2.48 and 2 at 2.50 Å) and 6 Ca (2 at 3.21 and 4 at 3.29 Å)", "Si1": "1 Si at 2.30 Å, 2 Ag at 2.50 Å and 6 Ca (4 at 3.20 and 2 at 3.37 Å)", "Si2": "5 Ag (1 at 2.48 and 4 at 2.59 Å) and 4 Ca at 3.19 Å"}, "lowest_mixture_of_other_formulas": [{"formula": "Ca2AgSi3", "space_group": "Fmmm", "share_of_atoms": 0.727, "formation_energy_eV_per_atom": -0.516, "structure_is_from": "the Materials Project"}, {"formula": "Ca2Ag7", "space_group": "Cmcm", "share_of_atoms": 0.136, "formation_energy_eV_per_atom": -0.218, "structure_is_from": "the Materials Project"}, {"formula": "Ag", "share_of_atoms": 0.136}], "energy_above_that_mixture_meV_per_atom": 79}, "notes_on_the_results": {"notes": ["No lower state came from starting with parallel spins."]}, "run_times": {"relaxation_and_ground_state": ["The learned potential PET-MAD, first guess at the structure, which DFT may not use (11 atoms): 9 s on 4 vCPUs (AMD EPYC).", "r²SCAN single point, 5 runs (11 atoms): from 13 s (144 k-points, light settings) to 27 s (400 k-points) on 4 vCPUs (AMD EPYC), summing to 99 s.", "r²SCAN relaxation (11 atoms, 200 k-points, 4 steps): 11 s on 16 vCPUs (AMD EPYC).", "r²SCAN single point with band energies (11 atoms, 200 k-points, bands at 174 k-points): 14 s on 16 vCPUs (AMD EPYC).", "Together these used 14 vCPU-minutes."]}}